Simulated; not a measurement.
{"formula": "CaAg(SeO4)2", "space_group": "C2/m", "property": "effective masses", "method": {"name": "r²SCAN without spin–orbit coupling or phonons, as the bare bands' conductivity masses, averaged over each edge's carriers at 300 K", "program": "The DFT code and BoltzTraP2 26.3.1", "known_error": "We have no test on magnets or on bands as narrow as its electrons', whose masses depend strongly on the functional, and whose real carriers often hop as small polarons."}, "notes": ["A carrier's mass is the harmonic mean over directions.", "The distance to the next band is the least at one k-point, among the states within 0.1 eV of the edge.", "The masses are averaged over magnetic domains.", "The moments are held in their order, which a real crystal may have lost at 300 K. Another order, even of nearly the same energy, can halve or double a heavy mass.", "Values are capped at 50 mₑ. A heavier mass is only rough, and the interpolation's noise can make it far too light.", "The remaining notes are on the crystal's structure and ground state.", "r²SCAN can choose the wrong magnetic order, or give one to a crystal that really has none."], "caution": "Some of these results are doubtful; see the notes after them.", "structure": {"cell": {"a": 8.411, "b": 5.752, "c": 7.362, "beta": 94.75}, "sites": [["Ag", "2a", 0, 0, 0], ["Ca", "2c", 0, 0, 0.5], ["Se", "4i", 0.3591, 0, 0.2421], ["O", "4i", 0.25, 0, 0.0441], ["O", "4i", 0.2587, 0, 0.4216], ["O", "8j", 0.0273, 0.2648, 0.7505]], "relaxed_in": "r²SCAN", "starting_structure": "a calculated one, made by putting other elements into a structure from the Materials Project or the Crystallography Open Database and relaxing it with the learned potential PET-OMat"}, "values": {"electron_mass_mₑ": 22, "electron_masses_by_direction_mₑ": {"at 2° from the normal to the bc plane": 13, "along b": 22, "at 2° from c": "over 50"}, "electron_density_of_states_mass_mₑ": 14, "effective_density_of_conduction_states_at_300_K_per_cm3": 1.3e+21, "distance_to_the_next_conduction_band_of_its_spin_eV": 2.73, "hole_mass_mₑ": 2.9, "hole_masses_by_direction_mₑ": {"along b": 1.4, "at 13° from a": 4.2, "at 13° from the normal to the ab plane": 15}, "hole_density_of_states_mass_mₑ": 3.5, "effective_density_of_valence_states_at_300_K_per_cm3": 1.7e+20, "distance_to_the_next_valence_band_of_its_spin_eV": 0.05}, "ground_state": {"method": "r²SCAN", "program": "dft", "energy_above_hull_meV_per_atom": 34, "magnetic_order": "antiferromagnetic"}, "notes_on_the_results": {"notes": ["Electrons: 12.6 mₑ at 2° from the normal to the bc plane, 22.4 along b and 69 at 2° from c, with a harmonic mean of 21.7. Their density-of-states mass, with all bands and valleys, is 14.0 mₑ. At the edge's own wavevector, the next band of its spin lies 3.52 eV higher. Among the states within 0.1 eV of the edge, that vertical distance falls to about 2.73 eV.", "The gap of these bands, 0.69 eV, is well under HSE06's, 2.06, so their edges may be other states than the real ones, or have other shapes.", "The magnetic cell is twice as large as the crystal's primitive cell. That folds the bands, so the next band can be the same one, brought from another wavevector.", "The remaining notes are on the crystal's structure and ground state.", "Without a U, the gap in r²SCAN of a compound with moments on an open d shell can be several times too narrow."]}, "run_times": {"this_property": ["r²SCAN single point with band energies, 6 runs (24 atoms, 128 k-points, spin-polarised): from 29 s (bands at 1 k-point) to 66 s (bands at 320 k-points) on 16 vCPUs (AMD EPYC), summing to 5.6 min.", "BoltzTraP2, band interpolation and Boltzmann transport (24 atoms, 8 bands, 422 irreducible k-points): 9 s on 4 vCPUs (AMD EPYC).", "Together these used 90 vCPU-minutes."]}}